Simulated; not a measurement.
{"formula": "As2Se3", "space_group": "P-1", "property": "band gap", "method": {"name": "HSE06, without phonons or spin–orbit coupling, but for the values that name the coupling", "program": "dft", "known_error": "In our tests on 150 semiconductors to which it gave 1 to 4 eV, HSE06 missed the measured gap by 0.3 eV on average, and was up to about 1 eV too narrow in ionic ones."}, "notes": ["HSE06's band edges were sought on its k-mesh, at points where the ground state's bands lie at or near their edges, and where its own levels pointed to a narrower gap. So a place that symmetry doesn't fix is usually taken from those bands, and is only rough.", "Coordinates of k are in the reciprocal axes of the conventional cell."], "structure": {"cell": {"a": 6.063, "b": 9.103, "c": 10.547, "alpha": 102.12, "beta": 102.63, "gamma": 89.73}, "sites": [["As", "2i", 0.0573, 0.1292, 0.1643], ["As", "2i", 0.1786, 0.8173, 0.3373], ["As", "2i", 0.3925, 0.6878, 0.6667], ["As", "2i", 0.3942, 0.3701, 0.8275], ["Se", "2i", 0.0545, 0.2848, 0.8804], ["Se", "2i", 0.0854, 0.0779, 0.3829], ["Se", "2i", 0.2316, 0.3792, 0.2438], ["Se", "2i", 0.2604, 0.4275, 0.6104], ["Se", "2i", 0.3219, 0.7824, 0.8853], ["Se", "2i", 0.4955, 0.881, 0.2551]], "relaxed_in": "r²SCAN+rVV10", "starting_structure": "a guess, made by putting other elements into another crystal's structure, and relaxing or resizing it with learned potentials"}, "values": {"band_gap_eV": 1.9, "gap_type": "indirect", "valence_top_at": "Γ", "conduction_bottom_at": "near k = (0.36, −0.39, 0)", "least_direct_gap_eV": 2.21, "least_direct_gap_at": "near k = (0.2, −0.17, 0)", "band_gap_with_spin_orbit_eV": 1.88}, "measured": ["Measured on As2Se3 (P21/c): band gap 1.99 eV (single crystal, 10 K, electroabsorption).", "Measured on As2Se3 (amorphous): optical gap 1.8 eV (bulk glass).", "Measured on As2Se3 (amorphous): optical gap 1.76 eV (298 K, Tauc gap).", "Measured on As2Se3 (phase not stated): smallest direct gap 2.0 eV (single crystal, 300 K, optical absorption).", "Measured on As2Se3 (phase not stated): smallest direct gap 2.2 eV (single crystal, optical absorption and photoconduction)."], "ground_state": {"method": "r²SCAN+rVV10", "program": "dft", "energy_above_hull_meV_per_atom": 21, "band_gap_eV": 1.42, "magnetic_order": "none"}, "notes_on_the_results": {"notes": ["The gap with spin–orbit coupling is HSE06's, less the 0.02 eV that the coupling takes from the gap in r²SCAN on this structure.", "The remaining notes are on the crystal's structure and ground state.", "The crystal lies 21 meV per atom above another structure of this formula, a measured one (COD 9011471) in space group P2_1/c."]}, "run_times": {"this_property": ["HSE06 single point with band energies (20 atoms, 30 k-points, bands at 9 k-points): 63 s on 32 vCPUs (AMD EPYC).", "r²SCAN single point (20 atoms, 24 k-points): 25 s on 4 vCPUs (AMD EPYC).", "r²SCAN single point (20 atoms, 72 k-points): 20 s on 16 vCPUs (AMD EPYC).", "r²SCAN single point with band energies, 3 runs (20 atoms, 24 k-points): from 15 s (bands at 15 k-points) to 26 s (bands at 84 k-points) on 16 vCPUs (AMD EPYC), summing to 61 s.", "r²SCAN+SOC single point with band energies (20 atoms, 24 k-points, with a search for the band edges over many further k-points): 45 s on 16 vCPUs (Intel Xeon).", "Together these used 69 vCPU-minutes.", "Of these, the runs added for a study of the band edges with spin–orbit coupling (methods run: r²SCAN, r²SCAN+SOC) used 35 vCPU-minutes.", "A calculation may also rest on runs that weren't added for it."]}}